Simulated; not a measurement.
{"reaction": "IrCl3 + SiH4 → IrHCl2 + SiH3Cl", "what": "Exchange of Cl in iridium trichloride with SiH4, giving the hydride and SiH3–Cl, in the gas", "about": "Each species is calculated as one uncharged molecule in vacuum, in its lowest form found, whatever its form in a real solid, liquid or vapour. Molecules are chosen to fill series, and some have never been made.", "series": ["Exchange of Cl in MCl3 with SiH4, giving the hydride and SiH3–Cl, in the gas", "Exchange of X in IrX3 with SiH4, giving the hydride and SiH3–X, in the gas", "Exchange of Cl in IrCl3 with a co-reactant, in the gas"], "method": {"program": "The DFT code, in Gaussian basis sets, with all electrons and scalar relativity (X2C).", "structures": "Shapes, conformers and spins were searched with the learned potential OrbMol-v2. The lowest few of each spin were then relaxed in PBE0-D3(BJ), which also gave the harmonic vibrations. That used x2c-TZVPPall on C and H, and the energies' basis on other atoms.", "energies": "Single points on those structures, each with a search for lower electronic states, in x2c-TZVPPall (quadruple zeta from K on) with added diffuse functions, and with no counterpoise correction. Open shells are unrestricted, and so is a singlet where that lowers it. Each species has the spin that is lowest in ωB97M-V, which is the main method. ωB97M(2) is a double hybrid. Its second-order term can fail badly for a partly filled d shell, above all in the first row.", "CCSD(T)": "On restricted Hartree–Fock orbitals, in x2c-TZVPPall, plus MP2's change on going to x2c-QZVPPall with added diffuse functions. Hf to Hg instead have cc-pwCVTZ-PP and cc-pwCVQZ-PP, with core potentials. The valence is correlated, with any shells just under it, and the rest is frozen. It isn't extrapolated to a complete basis. Where CCSD(T)'s reference wasn't Hartree–Fock's lowest determinant, both runs of MP2 kept that reference, by maximum overlap. ", "thermal_terms": "An ideal gas at 1 bar, of rigid rotors with PBE0-D3(BJ)'s unscaled harmonic vibrations. The entropy of modes under about 100 cm⁻¹ is damped by Grimme's formula. Only one conformer counts, so entropies and free energies of floppy molecules are rough. All the methods share these terms, and the spin–orbit shift.", "charges_and_bond_orders": "Intrinsic charges and spin populations come from the DFT code's own form of intrinsic atomic orbitals, and bond orders are Wiberg–Mayer indices in similar orbitals.", "spin_orbit_coupling": "Its shift is that of self-consistent two-component PBE0, in a triple-zeta basis with spin–orbit core potentials on heavy atoms. A light degenerate radical has its first-order lowering instead, and a free F, Cl or Br atom has its hydride's shift plus that lowering (an atom's from the DFT code's built-in PBE atom)."}, "check_against_measurements": "This reaction counts as unchecked, as the check had too few cases like it. On 30 measured exchange enthalpies (nearly all the mean, per ligand, of replacing all of a centre's halides, methyls or hydrides with HF or water), ωB97M-V is off by a mean of 5 kJ/mol (11%), and passes the marks that were set beforehand.", "check_of_the_search": "Of 139 random reactions that were searched again, with 2.5 times the effort and other random starts, 0 of 263 species and 2 of 32 saddles came out over 4 kJ/mol lower. The largest fall in a barrier was 41 kJ/mol (13%). The reaction enthalpies moved by a mean of 0.1 kJ/mol (0.04%). That leaves out 1 whose repeat hadn't ended.", "doubts": ["Some of these results are doubtful; see the notes after them."], "products_less_reactants": {"enthalpy_at_298_K_kJ_per_mol": {"ωB97M-V": -105.6, "PBE0-D3(BJ)": -98.2, "r²SCAN-D4": -93.4, "ωB97M(2)": -99.5, "CCSD(T)": -107.3}, "agreement": "The 5 values agree on its sign. They span 14 kJ/mol, or 13% of ωB97M-V's.", "its_parts_kJ_per_mol": {"ωB97M-V electronic energy": -111.5, "spin–orbit shift": 5.3, "PBE0-D3(BJ) zero-point energy": 2.0, "heating to 298 K": -1.4}, "PBE0-D3(BJ)_entropy_at_298_K_J_per_mol_K": 12, "ωB97M-V_Gibbs_energy_at_1_bar_kJ_per_mol": {"298 K": -109, "500 K": -112, "700 K": -116}, "D3(BJ)_dispersion's_part_of_PBE0's_value_kJ_per_mol": 1.7}, "barrier": {"path": "One step, in the reactant's spin, in which one molecule of silane passes a hydrogen to the centre and takes the ligand, through a four-membered ring. No other mechanism was searched, and one may be faster. Oxidative addition followed by reductive elimination, a common path on a centre with d electrons to spare, wasn't searched.", "no_result": "In 48 tries the learned potential OrbMol-v2 found no saddle point that joins these reactants and products. That doesn't show that there is none."}, "species": [{"species": "IrCl3", "name": "iridium trichloride", "formula": "Cl3Ir", "spin": "triplet", "⟨S²⟩_in_ωB97M-V": 2.015, "spins_tried": ["singlet", "triplet", "quintet"], "electronic_energies_of_other_low_spins_over_this_one_kJ_per_mol": {"singlet": {"ωB97M-V": 21.7, "PBE0-D3(BJ)": 20.7, "r²SCAN-D4": 18.8, "ωB97M(2)": 11.1}}, "starts_relaxed": {"by the learned potential": 54, "by DFT, until clearly higher": 15}, "in_PBE0-D3(BJ)": {"bonds_to_the_centre": [{"ligand": "Cl", "count": 3, "distances_Å": {"Ir–Cl": 2.174}, "bond_order": 0.97, "relaxed_force_constant_N_per_m": 315, "ligand's_intrinsic_charge_e": -0.2}], "angles_degrees": {"Cl–Ir–Cl": [103, 154]}, "centre's_charge_e": {"intrinsic": 0.77, "Bader": 0.97}, "centre's_intrinsic_spin_population": 1.38, "dipole_moment_D": 0.98, "highest_filled_level_eV": -7.67, "orbital_gap_eV": 3.01, "zero_point_energy_kJ_per_mol": 9.3, "entropy_at_298_K_J_per_mol_K": 354, "strongest_harmonic_infrared_bands_[cm⁻¹,km/mol]": [[408, 12], [418, 126]], "atoms_Å": "Ir 0.000 0.000 0.000; Cl -0.477 1.167 -1.771; Cl -1.819 0.128 1.182; Cl 2.036 -0.660 -0.375"}}, {"species": "SiH4", "name": "silane", "formula": "H4Si", "smiles": "[SiH4]", "spin": "singlet"}, {"species": "IrHCl2", "name": "dichlorohydridoiridium", "formula": "HCl2Ir", "spin": "triplet", "⟨S²⟩_in_ωB97M-V": 2.012, "spins_tried": ["singlet", "triplet", "quintet"], "electronic_energies_of_other_low_spins_over_this_one_kJ_per_mol": {"broken-symmetry singlet (a mixture of spins, with ⟨S²⟩ = 0.87 in ωB97M-V)": {"ωB97M-V": 22.3, "PBE0-D3(BJ)": 22.1, "r²SCAN-D4": 21.5, "ωB97M(2)": 19.9}}, "starts_relaxed": {"by the learned potential": 42, "by DFT, until clearly higher": 15}, "in_PBE0-D3(BJ)": {"bonds_to_the_centre": [{"ligand": "H", "count": 1, "distances_Å": {"Ir–H": 1.538}, "bond_order": 0.89, "relaxed_force_constant_N_per_m": 345, "ligand's_intrinsic_charge_e": 0.03}, {"ligand": "Cl", "count": 2, "distances_Å": {"Ir–Cl": 2.166}, "bond_order": 0.9, "relaxed_force_constant_N_per_m": 314, "ligand's_intrinsic_charge_e": -0.29}], "angles_degrees": {"Cl–Ir–Cl": [170], "Cl–Ir–H": [95]}, "centre's_charge_e": {"intrinsic": 0.56, "Bader": 0.72}, "centre's_intrinsic_spin_population": 1.48, "dipole_moment_D": 0.19, "highest_filled_level_eV": -7.57, "orbital_gap_eV": 2.95, "zero_point_energy_kJ_per_mol": 24.2, "entropy_at_298_K_J_per_mol_K": 320, "strongest_harmonic_infrared_bands_[cm⁻¹,km/mol]": [[125, 1], [426, 114], [563, 1], [2421, 4]], "atoms_Å": "Ir 0.000 0.000 0.000; H -0.396 0.678 -1.322; Cl -1.918 0.326 0.952; Cl 2.011 -0.486 -0.641"}}, {"species": "SiH3Cl", "name": "chlorosilane", "formula": "H3ClSi", "spin": "singlet", "starts_relaxed": {"by the learned potential": 16, "by DFT, until clearly higher": 3}, "in_PBE0-D3(BJ)": {"bonds_to_the_centre": [{"ligand": "H", "count": 3, "distances_Å": {"Si–H": 1.48}, "bond_order": 0.94, "relaxed_force_constant_N_per_m": 290, "ligand's_intrinsic_charge_e": -0.12}, {"ligand": "Cl", "count": 1, "distances_Å": {"Si–Cl": 2.055}, "bond_order": 0.91, "relaxed_force_constant_N_per_m": 284, "ligand's_intrinsic_charge_e": -0.34}], "angles_degrees": {"Cl–Si–H": [108], "H–Si–H": [110]}, "centre's_charge_e": {"intrinsic": 0.7, "Bader": 2.76}, "dipole_moment_D": 1.29, "highest_filled_level_eV": -9.04, "orbital_gap_eV": 8.58, "zero_point_energy_kJ_per_mol": 68.4, "entropy_at_298_K_J_per_mol_K": 251, "strongest_harmonic_infrared_bands_[cm⁻¹,km/mol]": [[548, 68], [654, 44], [940, 341], [2242, 52], [2255, 182]], "atoms_Å": "Si 0.000 0.000 0.000; H 1.077 -0.801 -0.624; H 0.398 1.422 0.091; H -0.330 -0.532 1.341; Cl -1.676 -0.131 -1.182"}}], "notes_on_the_results": {"doubts": ["The DFT code warned of IrCl3 in CCSD(T) (reference not lowest), so that method's value is less sure.", "The DFT code warned of IrHCl2 in CCSD(T) (reference not lowest), so that method's value is less sure."]}, "run_times": ["search over shapes, conformers and spins, with the learned potential OrbMol-v2, 4 runs (4 to 5 atoms): 10 to 35 s each on 4 vCPUs (AMD EPYC).", "PBE0-D3(BJ) relaxations and vibrations, in the DFT code, 4 runs (4 to 5 atoms): 10 to 2,957 s each on 4 vCPUs (AMD EPYC).", "single points in four functionals, with PBE0's charges and bond orders, in the DFT code, 6 runs (4 to 5 atoms): 12 to 193 s each on 4 vCPUs (AMD EPYC).", "PBE0 single points without and with spin–orbit coupling, in the DFT code, 4 runs (4 to 5 atoms): 2 to 41 s each on 4 vCPUs (AMD EPYC).", "CCSD(T) in a triple-zeta basis, and MP2 in a quadruple-zeta one, in the DFT code, 4 runs (4 atoms): 88 to 1,250 s each on 8 vCPUs (AMD EPYC, Intel Xeon).", "CCSD(T) in a triple-zeta basis, and MP2 in a quadruple-zeta one, in the DFT code, 2 runs (5 atoms): 5 to 6 s each on 4 vCPUs (AMD EPYC).", "search for the saddle point, with the learned potential OrbMol-v2 (9 atoms): 228 s on 4 vCPUs (AMD EPYC)."]}